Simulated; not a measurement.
{"formula": "LaScF6", "space_group": "Fm-3m", "property": "orbital make-up of the electronic states", "method": {"name": "r²SCAN, with Löwdin's projections of the states", "program": "our DFT code", "known_error": "In our tests on 61 crystals, our DFT code and VASP agreed within 0.05 eV on a centre and 1 point on a share nine times in ten, but another choice of orbitals often changes a share by 10 to 60% of itself, and typically moves a centre by 0.1 eV, or by 0.3 for an early metal's d and 0.7 for a metal's p."}, "notes": ["Our DFT code projects the states on free atoms' orbitals, made orthogonal by Löwdin's method, and our own script averages over energy, so counts and shares are approximate.", "A shell's centre is the mean energy of the middle 80% of its filled states, over all its element's atoms, and its marks are the means around their 10% and 90% points. Its count includes its share of the bonds, so a formally empty shell has one too.", "What a shell has below the lowest energy that is counted, as in the 2s bands of N, O and F, is left out, so its count can be short.", "Energies are from the valence-band top, and states are counted down to −12 eV. A shell may have gaps between its marks, so its centre is a mean and needn't be a level. Weight in a distant band can pull a mark far out, and the centre too.", "The shares of the highest filled and the lowest empty state are means over any states that are degenerate with them. Those within 0.3 eV can differ, since a flatter band nearby can outweigh that state.", "The rest of the states lies in shells that aren't named, such as most elements' outer s, or in no orbital, as between the atoms. Most metals' empty p shells aren't projected on, so their neighbours' counts and shares take in part of that weight.", "The d shells of La and Sc are wide enough to take in part of the neighbours' states, so their weight in the filled states can be too high.", "The f shell of La is empty in the free atom, so its count is mixed in from other states, and its weight in the filled states depends much on the projection.", "r²SCAN puts the empty f levels of La too low, so their share of the lowest empty states can be too high.", "The remaining notes are on the crystal's structure and ground state.", "The gap of a halide in r²SCAN is typically 25 to 35% too narrow, by our tests."], "values": {"filled_shells": {"La 5d": {"electrons_per_atom": 0.8, "centre_eV": -1.5, "lower_mark_eV": -2.4, "upper_mark_eV": -0.6}, "La 4f": {"electrons_per_atom": 0.2, "centre_eV": -0.87, "lower_mark_eV": -1.5, "upper_mark_eV": -0.3}, "Sc 3d": {"electrons_per_atom": 1.0, "centre_eV": -1.59, "lower_mark_eV": -2.4, "upper_mark_eV": -1.1}, "F 2p": {"electrons_per_atom": 5.6, "centre_eV": -0.9, "lower_mark_eV": -2.0, "upper_mark_eV": -0.2}}, "shares_within_0.3_eV_of_the_valence_band_top_percent": {"F 2p": 98, "the rest": 1}, "shares_within_0.3_eV_of_the_conduction_band_bottom_percent": {"La 4f": 78, "Sc 3d": 18, "La 5d": 2, "F 2p": 1, "the rest": 1}, "shares_of_the_highest_filled_state_percent": {"F 2p": 100}, "shares_of_the_lowest_empty_state_percent": {"La 4f": 100}}, "structure": {"cell": {"a": 8.708}, "sites": [["La", "4a", 0, 0, 0], ["Sc", "4b", 0.5, 0.5, 0.5], ["F", "24e", 0.2682, 0, 0]], "relaxed_in": "r²SCAN", "starting_structure": "a calculated one from the Alexandria database"}, "ground_state": {"method": "r²SCAN", "program": "our DFT code", "energy_above_hull_meV_per_atom": 98, "magnetic_order": "none"}, "run_times": {"this_property": ["Our DFT code, r²SCAN single point with density of states (8 atoms, 5×5×5 k-mesh, 11×11×11 k-mesh for the density of states): 9 s on 4 vCPUs (AMD EPYC)."]}}